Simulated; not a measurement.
{"formula": "GaGeO3", "space_group": "P-31m", "property": "point defect", "of": {"defect": "O vacancy"}, "method": {"name": "r²SCAN supercell at one k-point, searched from several starting structures in PBEsol, corrected for its size, and set against HSE06's band edges", "program": "VASP 6.6.1, with our DFT code for the band edges and the permittivity, and pydefect 0.10.1 for the correction", "known_error": "Seven anion vacancies' levels were 0.6 eV from measured ones on average; formation energies were 0.5 eV off for Schottky and Frenkel pairs, nearly all in halides, and a like calculation of neutral oxygen vacancies was 0.8 eV off."}, "notes": ["Charges from +2 to −2 were calculated, in a supercell of 80 atoms whose images lie 9.9 Å apart. There, at one mean-value k-point, away from Γ, VASP relaxed twelve defect structures with PBEsol, and then, with r²SCAN, the best at each charge that the defect held. A relaxation stops, often at its first step in the second functional, once it is predicted to gain under 4 meV more in the first or 8 meV in the second, and that gain is counted. One that runs out of steps may have up to 50 meV left. The size correction (after Kumagai and Oba) uses a static permittivity of 8.2 to 11.0 by axis.", "The remaining notes are on the crystal's structure and ground state.", "The gap in r²SCAN is typically 20 to 30% too narrow, by our tests."], "caution": "Some of these results are doubtful; see the notes after them.", "values": {"host_band_gap_eV": 3.93, "stable_charges": [2, 1, 0], "transition_levels": [{"charges": "+2/+1", "above_valence_band_eV": 1.4, "below_conduction_band_eV": 2.53}, {"charges": "+1/0", "above_valence_band_eV": 1.64, "below_conduction_band_eV": 2.29}], "formation_energy_with_fermi_level_at_valence_band_top_eV": {"+2": -1.59, "+1": -0.19, "0": 1.44}, "formation_energy_with_fermi_level_in_mid_gap_eV": 1.44, "growth_for_these_energies": {"favours_the_defect": "most", "chemical_potentials_from_elements_at_0_K_eV": {"O": -2.73}, "in_equilibrium_with": ["the phases into which the crystal would decompose, in its place", "elemental Ge", "solid GeO₂ from the Materials Project"]}, "unpaired_electrons": {"+2": 0, "+1": 1, "0": 0}, "capture_of_a_carrier": {"charge_before": 1, "captures": "electron", "zero_phonon_line_eV": 2.29, "relaxation_energy_eV": 1.08, "mean_phonon_energy_meV": 49, "huang_rhys_factor": 21.8, "classical_barrier_to_nonradiative_capture_eV": 0.34, "emission_peak_if_radiative_eV": 1.21, "emission_width_at_300_K_eV": 0.63}}, "structure": {"cell": {"a": 4.956, "c": 5.845}, "sites": [["Ga", "2c", "1/3", "2/3", 0], ["Ge", "2e", 0, 0, 0.2933], ["O", "6k", 0.3378, 0, 0.1868]], "relaxed_in": "r²SCAN", "starting_structure": "a calculated one from the Alexandria database"}, "ground_state": {"method": "r²SCAN", "program": "our DFT code", "energy_above_hull_meV_per_atom": 44, "magnetic_order": "none"}, "notes_on_the_results": {"notes": ["Aligned by the mean electrostatic potential, HSE06's valence-band top lies 0.60 eV below r²SCAN's, and its conduction-band bottom 0.32 eV above r²SCAN's, whose gap is 3.01 eV with the supercell's settings. Unless it is said below, a deep level stays put while those edges move, so its depth changes by that edge's shift.", "At a charge of 0, its nearest Ge (at first 1.79 Å away) moves about 0.3 Å inwards, and its 2 nearest Ga (at first 1.97 Å away) move about 0.1 Å outwards. At a charge of +1, with one unpaired electron and 53% of the atoms' spin on two Ge, its nearest Ge (at first 1.79 Å away) moves about 0.05 Å inwards, and its 2 nearest Ga (at first 1.97 Å away) move about 0.2 Å outwards. At a charge of +2, one Ge atom nearby moves 1.1 Å away from the site, and then has 3 O at 1.76 to 2.05 Å.", "These energies put the crystal 44 meV per atom above its competing phases of other formulas, so it is taken as level with them, which narrows the chemical potentials' range or fixes them.", "At a charge of +1 the defect can capture an electron from the conduction-band bottom, which frees 2.29 eV. The atoms then move, by 3.4 amu^½ Å in mass-weighted distance, and give 1.08 eV to phonons, so the emission peaks at 1.21 eV. Of that relaxation, 0.27 eV is the correction for the cell's size, mostly for the ions' polarisation beyond it. The motion and its forces are only those within the cell. By the forces that set off that motion, the phonons' mean energy is 49 meV, and so the Huang–Rhys factor is 22. That makes the band 0.54 eV wide at half its height in the cold, and 0.63 eV at 300 K. The two states' parabolas cross 0.34 eV up, which is the classical barrier to capture without light. Any error in HSE06's gap passes into these energies. Stiff modes rule the phonons' mean energy, so the Huang–Rhys factor is a lower bound. In our tests in GaN, this method's emission peaks were 0.15 to 0.9 eV too low.", "O₂ is taken as no richer than at 1000 K and 1 bar, and all else is at 0 K. With the Fermi level less than 0.80 eV above the valence-band top its energy is below zero, so it would form until it had pushed the Fermi level back.", "The charge +1 is stable by only 0.12 eV, which is within this method's error, so it may not be stable at all. Only the nearest neighbours are listed, so longer bonds may be left out. HSE06 often makes so wide a gap too narrow, by a few tenths of an eV or, in the widest, by over 2 eV, so levels may lie further from one edge or both than is given, and one just inside the true gap may be missed. The edges' error also passes into the formation energies of charged states, and of those with a shallow or localised carrier."]}, "run_times": {"this_property": ["Our DFT code, r²SCAN single point (10 atoms, 81 k-points): 6 s on 4 vCPUs (Intel Xeon Platinum 8259CL).", "Our DFT code, HSE06 single point with band energies (10 atoms, 81 k-points, bands at 2 k-points): 30 s on 16 vCPUs (AMD EPYC).", "Our DFT code, r²SCAN single point with band energies (10 atoms, 180 k-points, bands at 4 k-points): 7 s on 4 vCPUs (AMD EPYC).", "Our DFT code, r²SCAN DFPT Γ-point phonons, permittivity and Born charges with their ground state (10 atoms, 81 k-points, further k-points of its own for the field's response): 43 s on 4 vCPUs (AMD EPYC 9R45).", "pydefect, finite-size charge corrections, 12 runs: 2 to 3 s each on 4 vCPUs (AMD EPYC), summing to 33 s.", "Its runs, timed or not, include those on the perfect crystal, and any on an element, but not those behind its hull of competing phases."]}}